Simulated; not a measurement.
{"formula": "MgTi2O5", "space_group": "Cmcm", "property": "the elastic constants, and the bulk, shear and Young's moduli", "method": {"name": "small strains, starting from the crystal as relaxed in r²SCAN", "program": "VASP 6.6.1", "run_in": "r²SCAN", "as_run": ["VASP strained the relaxed crystal, in r²SCAN."], "in_general": "The cell is strained slightly along each independent direction, its atoms are relaxed, and the elastic constants are read from the stresses, in the ground state's own method and magnetic order. The moduli are Hill's means for a dense polycrystal at 0 K. They say how a perfect crystal gives at first, and nothing of when it yields or breaks. Our DFT code, VASP or ABINIT gives the forces and stresses, and our own scripts fit the constants to them. Outside our DFT code they also relax the atoms, and they correct VASP's stress for its cutoff.", "caveats": ["Real samples have Mg and Ti partly exchanged. This is the fully ordered structure."]}, "notes": ["VASP strained the relaxed crystal, in r²SCAN."], "values": {"bulk_modulus_in_GPa": 179, "shear_modulus_in_GPa": 80, "Young's_modulus_in_GPa": 209}, "structure": {"cell": {"a": 3.728, "b": 9.715, "c": 10.005}, "sites": [["Mg", "4c", 0, 0.1962, 0.25], ["Ti", "8f", 0, 0.1328, 0.5672], ["O", "4c", 0, 0.7829, 0.25], ["O", "8f", 0, 0.0464, 0.1131], ["O", "8f", 0, 0.3137, 0.0625]], "relaxed_in": "r²SCAN", "starting_structure": "a calculated one from the Materials Project"}, "notes_on_the_results": {"notes": ["Elastic constants in GPa (atoms relaxed under strains of about 1%, x along a and y in the plane of a and b): C₁₁ = 331, C₁₂ = 158, C₁₃ = 113, C₂₂ = 297, C₂₃ = 94.1, C₃₃ = 271, C₄₄ = 82.9, C₅₅ = 91.5, C₆₆ = 56.0.", "A polycrystal, by Hill's mean: bulk modulus 179 GPa, shear modulus 79.9 GPa, Young's modulus 209 GPa, Poisson's ratio 0.31."]}, "run_times": {"this_calculation": ["The learned potential PET-OMat, finite-difference Hessian to precondition DFT's relaxation, 7 runs (16 atoms): 10 to 14 s each on 4 vCPUs (Intel Xeon), summing to 79 s.", "VASP, r²SCAN relaxation in a fixed cell for the elastic constants, 7 runs (16 atoms, 108 k-points): from 5.6 min (2 steps) to 9.1 min (4 steps) on 16 vCPUs, summing to 53 min.", "Together these used 14 vCPU-hours."]}}